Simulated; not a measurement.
{"material": "amorphous SiO₂/largely crystalline HfO₂ with an oxide layer of 75% Nb and 25% Zr", "family": "dipole layers between amorphous silica and largely crystalline hafnia", "design": {"dopant": "Nb", "codopant": "Zr", "share": 25}, "added_cations_1e14_per_cm2": {"Nb": 5.44, "Zr": 1.81}, "method": "Learned potentials made this structure. NEP89 quenched the two films, and PET-MAD relaxed them, and then, with every mass set to 25 u, melted the middle of the stack at 5000 K, held it at 3200 K for 4.5 ps, cooled it to 1400 K in 9 ps and then to 100 K, and relaxed it. r²SCAN at 500 eV (PAW, Γ point, dipole correction) then relaxed it for up to 12 steps, towards 0.12 eV/Å. Atoms tagged 0 stayed where the potentials put them, and those tagged 2 moved as one body. The undoped stacks' and crystalline oxides' values were calculated beforehand in the DFT code, with the same PAW files. A threshold shift is the vacuum step of a blank, which is the same stack with a layer of HfO₂, less this stack's.", "check_against_measurements": "This method missed its check: for six elements, differences between mean shifts were 0.32 V off, where 0.25 was allowed and predicting no change gives 0.44. That supports a large change's direction, and not its size. The other quantities are unchecked. No measured shift was compared for Nb. No measured shift was compared for Zr.", "limits": "There is no silicon channel, gate metal or fixed charge, and the layer was put at the interface by hand. The potentials have no explicit long-range electrostatics. PET-MAD's energies favour large dipoles more than r²SCAN's do, so it probably exaggerates differences between layers. The slab's free faces can set its gap. The melt's height is fixed by an assumed volume for each oxide, which the added thickness mostly repeats.", "note": "This is one small glass. Its step scatters from glass to glass by 0.6 to 1.2 V, depending on the layer, so only the mean of many is a prediction. A state's shares are as the DFT code divides it among the atoms, and another division would give other shares.", "zero_of_the_shifts": "The blank only adds HfO₂ to HfO₂, which should shift nothing, yet its vacuum step lies 0.26 ± 0.05 V from that of the stack with no layer, for an unknown cause. So the zero of these shifts is unsure by about that much, and those from the blank were mostly more negative than the measured ones. This layer's mean shift is negative from the blank and positive from the stack with no layer, so the calculation doesn't show which way it moves a threshold.", "threshold_shift_of_all_cells_V": {"mean": -0.156, "standard_error": 0.06, "cells": 126, "mean_from_the_stack_with_no_layer": 0.112}, "r2SCAN": {"vacuum_step_hafnia_less_silica_eV": -0.389, "slab_gap_eV": 2.244, "highest_filled_state_shares": {"O": 0.96, "Si": 0.0, "Hf": 0.04, "Nb": 0.0, "Zr": 0.0}, "lowest_empty_state_shares": {"O": 0.29, "Si": 0.0, "Hf": 0.02, "Nb": 0.59, "Zr": 0.09}, "threshold_shift_V": -0.963, "largest_force_left_eV_per_angstrom": 0.098, "dopants": {"Nb": {"effective_coordination_number": 4.77, "oxygen_bond_angstrom": 1.935, "share_of_its_oxygens_on_Si": 0.08, "share_of_its_oxygens_on_Hf": 0.62}, "Zr": {"effective_coordination_number": 4.42, "oxygen_bond_angstrom": 2.046, "share_of_its_oxygens_on_Si": 0.2, "share_of_its_oxygens_on_Hf": 0.5}}, "Si_O_Si_bridges": 47, "oxygens_on_one_Si": 3, "O_O_bonds": 0}, "structure_from_the_learned_potentials": {"cell_angstrom": [10.5, 10.5, 29.0], "elements": "O O O O Si O O Si O Si O Si O O O O O Si Si O O Si Si Si O Si O O O Si O O O Si Si O O O Si O Si O O Si O Si O O Si O O O O O Si O O O O O O Si O Si Si O O O Si O O Si O O Hf O O O O O Hf O Hf Hf O O O Hf Hf O Hf Hf O O Hf Hf O O O O O O O O O Hf O O Hf Hf O O O O O O O Hf O O O Hf Hf Hf O Hf Hf O O O Hf O O O Hf O O O Hf O Hf O Hf O O O O Nb Nb Nb O O O O O Nb Nb O O O O O Zr O O O Nb O O O Zr", "tags": "111010101100111010101010011111110101000001110000000000011001110011110001112212122212112122222111111122121221212212112121112111222212211221112122111111111111111111111111111", "positions_angstrom": [[2.214, 5.59, 11.113], [7.785, 8.419, 9.352], [9.517, 2.906, 11.801], [5.884, 2.443, 5.276], [9.895, 1.818, 10.54], [0.564, 1.267, 5.191], [7.109, 1.73, 11.728], [8.22, 1.629, 8.076], [8.589, 5.981, 9.21], [3.609, 5.303, 10.271], [4.979, 0.571, 7.042], [3.121, 4.092, 7.459], [6.536, 9.701, 11.37], [0.596, 9.371, 9.773], [0.978, 9.65, 12.943], [8.508, 2.124, 5.037], [9.134, 8.844, 11.607], [9.2, 8.319, 5.653], [1.381, 8.309, 8.806], [8.0, 7.351, 5.047], [5.686, 0.956, 9.594], [5.835, 0.018, 8.295], [7.684, 8.56, 10.978], [1.862, 1.843, 8.553], [3.276, 1.653, 5.407], [4.299, 7.801, 8.852], [8.56, 1.928, 9.614], [3.15, 4.97, 8.778], [9.968, 5.651, 11.338], [0.833, 6.399, 10.82], [7.579, 4.41, 11.148], [0.785, 6.844, 9.273], [7.012, 6.582, 7.324], [8.381, 5.766, 10.803], [3.934, 6.487, 5.946], [2.912, 8.481, 9.304], [9.583, 1.3, 7.273], [5.411, 6.386, 5.252], [4.66, 1.943, 6.226], [0.157, 7.94, 5.004], [6.974, 6.236, 5.723], [10.205, 0.527, 11.372], [3.045, 1.877, 9.678], [7.843, 3.117, 12.088], [1.915, 0.639, 7.462], [9.534, 1.0, 5.67], [1.792, 3.168, 7.591], [2.84, 7.321, 5.087], [8.152, 7.243, 8.285], [7.395, 0.229, 7.888], [2.162, 9.77, 5.201], [4.149, 7.168, 7.388], [7.429, 4.682, 5.405], [3.195, 5.057, 6.171], [1.643, 8.293, 5.584], [4.54, 1.368, 11.789], [4.568, 6.63, 10.016], [9.048, 9.944, 5.402], [7.467, 2.858, 7.318], [7.463, 6.977, 11.417], [4.221, 3.944, 10.935], [5.952, 0.757, 11.169], [4.41, 3.12, 7.315], [1.981, 0.748, 5.816], [3.468, 2.47, 11.161], [0.573, 2.113, 9.511], [5.37, 9.01, 8.682], [3.778, 7.93, 12.794], [7.337, 3.072, 5.71], [9.196, 7.953, 7.256], [1.437, 8.235, 7.181], [0.154, 9.437, 11.422], [6.52, 0.818, 18.7], [9.996, 0.699, 16.284], [2.198, 0.535, 23.568], [0.446, 6.934, 23.992], [3.442, 6.551, 17.406], [2.202, 9.782, 21.984], [5.666, 4.181, 18.419], [5.699, 9.789, 21.98], [9.197, 0.537, 23.566], [5.698, 7.262, 22.181], [8.227, 7.527, 18.778], [5.698, 0.539, 23.564], [0.433, 8.65, 20.306], [6.952, 8.119, 13.838], [5.698, 2.012, 22.174], [5.381, 5.814, 17.387], [7.449, 8.376, 22.464], [7.449, 4.494, 23.937], [5.698, 5.789, 23.569], [0.45, 3.122, 22.466], [3.95, 4.493, 23.94], [4.136, 4.414, 16.067], [9.152, 3.77, 19.652], [3.538, 8.554, 16.622], [6.397, 7.062, 18.537], [5.664, 7.348, 15.921], [5.442, 5.49, 13.819], [9.521, 9.126, 14.765], [0.448, 4.492, 23.937], [9.199, 7.257, 22.171], [0.513, 3.268, 20.288], [7.451, 6.936, 23.991], [3.831, 0.49, 19.885], [7.449, 3.126, 22.463], [2.198, 7.255, 22.178], [4.968, 9.416, 17.829], [3.947, 8.374, 22.468], [9.683, 10.257, 20.005], [7.449, 9.744, 23.939], [0.447, 9.741, 23.934], [7.412, 3.4, 13.597], [2.198, 2.005, 22.176], [3.868, 3.105, 20.33], [2.122, 1.042, 15.702], [3.946, 6.935, 23.996], [5.49, 0.524, 16.52], [9.2, 2.008, 22.176], [7.466, 8.758, 20.284], [7.368, 3.152, 20.314], [2.3, 5.58, 15.868], [3.948, 3.125, 22.466], [5.494, 9.683, 19.765], [7.0, 2.069, 16.294], [2.321, 9.457, 19.8], [2.198, 5.785, 23.569], [5.698, 4.54, 21.982], [3.948, 1.685, 23.992], [3.95, 9.743, 23.941], [2.171, 2.291, 19.654], [7.447, 1.686, 23.989], [9.196, 9.785, 21.981], [1.928, 3.709, 15.01], [5.573, 2.584, 19.424], [9.199, 4.534, 21.98], [0.448, 1.683, 23.995], [4.012, 8.416, 20.313], [8.422, 1.102, 17.437], [8.977, 5.691, 19.01], [9.198, 5.788, 23.563], [9.136, 1.564, 19.238], [0.449, 8.371, 22.463], [2.201, 4.534, 21.985], [7.338, 10.011, 16.26], [9.121, 3.433, 17.551], [2.183, 2.8, 12.131], [5.207, 7.232, 14.054], [9.235, 5.002, 16.459], [0.59, 0.09, 14.927], [3.352, 7.127, 15.002], [8.971, 9.529, 18.309], [2.199, 9.186, 17.886], [2.088, 3.05, 17.81], [0.274, 1.644, 13.895], [2.024, 7.92, 13.527], [7.965, 8.477, 15.398], [1.347, 6.214, 13.994], [4.329, 1.84, 17.645], [7.083, 4.957, 16.225], [1.773, 8.967, 15.178], [9.676, 4.357, 14.826], [6.134, 3.581, 15.091], [0.498, 5.644, 16.766], [1.055, 0.608, 19.749], [4.501, 9.789, 15.352], [3.116, 2.536, 16.264], [0.989, 7.764, 11.707], [8.575, 7.122, 16.63], [4.698, 2.047, 15.133], [0.723, 3.422, 13.406]]}, "structure_after_r2SCAN": {"cell_angstrom": [10.5, 10.5, 29.0], "elements": "O O O O Si O O Si O Si O Si O O O O O Si Si O O Si Si Si O Si O O O Si O O O Si Si O O O Si O Si O O Si O Si O O Si O O O O O Si O O O O O O Si O Si Si O O O Si O O Si O O Hf O O O O O Hf O Hf Hf O O O Hf Hf O Hf Hf O O Hf Hf O O O O O O O O O Hf O O Hf Hf O O O O O O O Hf O O O Hf Hf Hf O Hf Hf O O O Hf O O O Hf O O O Hf O Hf O Hf O O O O Nb Nb Nb O O O O O Nb Nb O O O O O Zr O O O Nb O O O Zr", "tags": "111010101100111010101010011111110101000001110000000000011001110011110001112212122212112122222111111122121221212212112121112111222212211221112122111111111111111111111111111", "positions_angstrom": [[2.287, 5.566, 11.1], [7.793, 8.411, 9.353], [9.59, 2.882, 11.747], [5.884, 2.443, 5.276], [9.914, 1.776, 10.527], [0.564, 1.267, 5.191], [7.138, 1.741, 11.731], [8.22, 1.629, 8.076], [8.647, 5.983, 9.172], [3.676, 5.276, 10.246], [4.979, 0.571, 7.042], [3.121, 4.092, 7.459], [6.617, 9.7, 11.363], [0.63, 9.359, 9.726], [1.188, 9.686, 12.782], [8.508, 2.124, 5.037], [9.226, 8.745, 11.576], [9.2, 8.319, 5.653], [1.417, 8.277, 8.797], [8.0, 7.351, 5.047], [5.723, 0.953, 9.596], [5.835, 0.018, 8.295], [7.746, 8.532, 10.986], [1.862, 1.843, 8.553], [3.276, 1.653, 5.407], [4.332, 7.784, 8.854], [8.577, 1.914, 9.606], [3.153, 4.969, 8.773], [10.028, 5.62, 11.301], [0.899, 6.364, 10.794], [7.648, 4.371, 11.048], [0.836, 6.805, 9.246], [7.012, 6.582, 7.324], [8.442, 5.739, 10.759], [3.934, 6.487, 5.946], [2.941, 8.44, 9.32], [9.583, 1.3, 7.273], [5.411, 6.386, 5.252], [4.66, 1.943, 6.226], [0.157, 7.94, 5.004], [6.974, 6.236, 5.723], [10.156, 0.462, 11.339], [3.088, 1.866, 9.627], [7.937, 3.11, 12.019], [1.915, 0.639, 7.462], [9.534, 1.0, 5.67], [1.792, 3.168, 7.591], [2.84, 7.321, 5.087], [8.152, 7.243, 8.285], [7.395, 0.229, 7.888], [2.162, 9.77, 5.201], [4.149, 7.168, 7.388], [7.429, 4.682, 5.405], [3.195, 5.057, 6.171], [1.643, 8.293, 5.584], [4.574, 1.333, 11.761], [4.639, 6.594, 9.978], [9.048, 9.944, 5.402], [7.467, 2.858, 7.318], [7.508, 6.935, 11.378], [4.314, 3.915, 10.872], [6.002, 0.745, 11.169], [4.41, 3.12, 7.315], [1.981, 0.748, 5.816], [3.542, 2.449, 11.102], [0.599, 2.081, 9.52], [5.379, 9.009, 8.675], [3.986, 7.976, 12.605], [7.337, 3.072, 5.71], [9.196, 7.953, 7.256], [1.437, 8.235, 7.181], [0.222, 9.406, 11.373], [6.812, 0.832, 18.504], [10.295, 0.682, 16.175], [2.479, 0.579, 23.34], [0.726, 6.978, 23.764], [3.737, 6.59, 17.206], [2.482, 9.826, 21.756], [5.918, 4.197, 18.194], [5.98, 9.833, 21.752], [9.478, 0.58, 23.338], [5.979, 7.306, 21.953], [8.549, 7.567, 18.593], [5.979, 0.583, 23.336], [0.706, 8.671, 20.076], [7.229, 8.178, 13.663], [5.979, 2.056, 21.946], [5.68, 5.876, 17.228], [7.73, 8.42, 22.236], [7.73, 4.538, 23.709], [5.979, 5.833, 23.341], [0.731, 3.166, 22.238], [4.23, 4.537, 23.712], [4.401, 4.43, 15.878], [9.437, 3.776, 19.453], [3.801, 8.585, 16.419], [6.706, 7.13, 18.345], [5.952, 7.387, 15.727], [5.687, 5.567, 13.646], [9.78, 9.182, 14.59], [0.729, 4.536, 23.709], [9.48, 7.301, 21.943], [0.8, 3.293, 20.071], [7.732, 6.98, 23.763], [4.121, 0.517, 19.671], [7.73, 3.17, 22.235], [2.479, 7.299, 21.95], [5.215, 9.467, 17.608], [4.228, 8.418, 22.24], [9.964, 10.285, 19.792], [7.73, 9.788, 23.711], [0.728, 9.785, 23.706], [7.623, 3.459, 13.528], [2.479, 2.049, 21.948], [4.151, 3.14, 20.109], [2.399, 1.058, 15.48], [4.227, 6.978, 23.768], [5.754, 0.53, 16.298], [9.48, 2.052, 21.948], [7.762, 8.8, 20.073], [7.642, 3.192, 20.084], [2.569, 5.606, 15.709], [4.229, 3.169, 22.238], [5.774, 9.696, 19.549], [7.261, 2.101, 16.123], [2.594, 9.479, 19.583], [2.479, 5.829, 23.341], [5.979, 4.584, 21.754], [4.228, 1.729, 23.764], [4.23, 9.787, 23.713], [2.455, 2.305, 19.474], [7.728, 1.73, 23.761], [9.477, 9.829, 21.753], [2.167, 3.734, 14.854], [5.844, 2.601, 19.214], [9.48, 4.578, 21.752], [0.729, 1.727, 23.767], [4.289, 8.443, 20.083], [8.678, 1.147, 17.264], [9.266, 5.692, 18.734], [9.479, 5.832, 23.335], [9.425, 1.593, 19.051], [0.73, 8.415, 22.235], [2.481, 4.578, 21.757], [7.61, 10.042, 16.081], [9.375, 3.445, 17.355], [2.264, 2.806, 12.04], [5.462, 7.301, 13.87], [9.494, 5.07, 16.35], [0.836, 0.125, 14.772], [3.614, 7.153, 14.807], [9.249, 9.549, 18.105], [2.453, 9.221, 17.665], [2.366, 3.04, 17.612], [0.426, 1.688, 13.798], [2.26, 7.938, 13.367], [8.23, 8.514, 15.218], [1.584, 6.237, 13.88], [4.622, 1.867, 17.435], [7.344, 5.016, 16.087], [2.046, 9.0, 14.989], [9.892, 4.447, 14.684], [6.354, 3.618, 15.013], [0.782, 5.652, 16.621], [1.337, 0.631, 19.534], [4.803, 9.774, 15.105], [3.38, 2.556, 16.066], [1.063, 7.736, 11.657], [8.872, 7.17, 16.45], [4.957, 2.047, 14.95], [0.857, 3.493, 13.339]]}, "run_times": ["melt and quench of 2 cells with the learned potential PET-MAD, 64 runs (171 atoms): 4,089 to 6,558 s each on 4 vCPUs (AMD EPYC).", "r²SCAN relaxation, 128 runs (171 atoms): 105 to 1,025 s each on 16 vCPUs (AMD EPYC, Intel Xeon).", "HSE06 single point, 4 runs (171 atoms): 503 to 756 s each on 16 vCPUs (AMD EPYC)."]}